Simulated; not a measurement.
{"series": "cyclo[C(CHCH)CCHCHCH]* + O* → cyclo[C(CCH)CCHCHCH]* + OH*, on the clean faces of conductors", "what_changes": "the face", "about": "These values are gathered from the members' own records, and the series may have further members that aren't given here. A pair of members is compared in the methods that have both. The methods disagree on it if two put it in opposite orders, each by more than any stated margin, and it's otherwise too close to tell if one is within that margin. Signs are counted likewise. A percentage is null where the mean size is within the margin. Agreement between methods doesn't show that they're right.", "quantities": [{"quantity": "the reaction's energy, in eV", "methods_and_checks": ["Plane-wave PAW DFT. rev-vdW-DF2 made the structures and vibrations, from starts that learned potentials proposed, and r²SCAN+rVV10, optB88-vdW and RPBE are single points on those structures. optB88-vdW is close kin to rev-vdW-DF2, so their agreement shows little, and RPBE has no dispersion, so it binds large fragments too weakly. A star marks what is adsorbed. Each fragment is alone in its cell on a clean face, where a film that grows is crowded and rough. Energies are electronic, with no zero-point energy unless they say so. Against 9 binding energies of H, O and small molecules on Ru, Rh and Ir, derived from measurements, the mean absolute error was 0.33 eV (29% of the mean size) in rev-vdW-DF2, 0.49 (43%) in r²SCAN+rVV10, 0.33 (29%) in optB88-vdW and 0.29 (25%) in RPBE. In rev-vdW-DF2, all of them were too strong. RPBE's error is mostly that of NH₃ and two alkanes, which it binds too weakly or not at all. In rev-vdW-DF2, 7 differences between them of over 0.2 eV (0.61 on average) were 25% off, and 100% had the right sign. So rev-vdW-DF2 missed our pass mark (0.2 eV and 25%, with differences under 50% off and 85% right in sign). Trends between faces are barely tested. No measured case had a halogen, a precursor or a large ligand, or was on Mo or a compound."], "members": [{"member": "Ir(211)", "rev-vdW-DF2": -0.05, "r²SCAN+rVV10": -0.17, "optB88-vdW": 0.01, "RPBE": -0.03}, {"member": "Rh(211)", "rev-vdW-DF2": -0.32, "r²SCAN+rVV10": -0.45, "optB88-vdW": -0.27, "RPBE": -0.3}], "agreement": {"margin": 0.05, "all methods but RPBE": {"on_each_member's_sign": {"agree": 1, "disagree": 0, "too_close_to_tell": 1}, "on_each_pair's_order": {"agree": 1, "disagree": 0}}, "all methods": {"on_each_member's_sign": {"agree": 1, "disagree": 0, "too_close_to_tell": 1}, "on_each_pair's_order": {"agree": 1, "disagree": 0}}, "r²SCAN+rVV10 against rev-vdW-DF2": {"on_each_member's_sign": {"agree": 1, "disagree": 0, "too_close_to_tell": 1}, "on_each_pair's_order": {"agree": 1, "disagree": 0}, "mean_difference": -0.125, "mean_absolute_difference_as_percent_of_the_mean_size": 67.6, "mean_absolute_difference_in_changes_between_members_as_percent_of_their_mean_size": 3.7}, "optB88-vdW against rev-vdW-DF2": {"on_each_member's_sign": {"agree": 1, "disagree": 0, "too_close_to_tell": 1}, "on_each_pair's_order": {"agree": 1, "disagree": 0}, "mean_difference": 0.055, "mean_absolute_difference_as_percent_of_the_mean_size": 29.7, "mean_absolute_difference_in_changes_between_members_as_percent_of_their_mean_size": 3.7}, "RPBE against rev-vdW-DF2": {"on_each_member's_sign": {"agree": 1, "disagree": 0, "too_close_to_tell": 1}, "on_each_pair's_order": {"agree": 1, "disagree": 0}, "mean_difference": 0.02, "mean_absolute_difference_as_percent_of_the_mean_size": 10.8, "mean_absolute_difference_in_changes_between_members_as_percent_of_their_mean_size": 0.0}}}, {"quantity": "the barrier, as the rise from the reactants to the highest of them, the top and the products, in eV", "methods_and_checks": ["Plane-wave PAW DFT. rev-vdW-DF2 made the structures and vibrations, from starts that learned potentials proposed, and r²SCAN+rVV10, optB88-vdW and RPBE are single points on those structures. optB88-vdW is close kin to rev-vdW-DF2, so their agreement shows little, and RPBE has no dispersion, so it binds large fragments too weakly. A star marks what is adsorbed. Each fragment is alone in its cell on a clean face, where a film that grows is crowded and rough. Energies are electronic, with no zero-point energy unless they say so. Against 15 barriers of small molecules on Ru, Rh, Ir and NiAl, derived from measurements (three are those of functionals that match molecular beams, one of them RPBE), the mean absolute error was 0.41 eV (46% of the mean size) in rev-vdW-DF2, 0.50 (55%) in r²SCAN+rVV10, 0.35 (39%) in optB88-vdW and 0.16 (18%) in RPBE. On average rev-vdW-DF2 put the 7 from the gas 0.56 eV (77%) too low, the 5 splittings on the surface 0.29 eV (31%) too low and the 3 recombinations 0.28 eV (22%) too high. In rev-vdW-DF2, 29 differences between them of over 0.2 eV (0.87 on average) were 58% off, and 86% had the right sign. So rev-vdW-DF2 missed our pass mark (0.2 eV and 25%, with differences under 50% off and 85% right in sign). RPBE met it. Trends between faces are barely tested. No measured case had a halogen, a precursor or a large ligand, or was on Mo or a silicide."], "members": [{"member": "Ir(211)", "rev-vdW-DF2": 2.11, "r²SCAN+rVV10": 2.4, "optB88-vdW": 1.93, "RPBE": 1.72}, {"member": "Rh(211)", "rev-vdW-DF2": 1.36, "r²SCAN+rVV10": 1.42, "optB88-vdW": 1.44, "RPBE": 1.48}], "agreement": {"margin": 0.05, "all methods but RPBE": {"on_each_member's_sign": {"agree": 2, "disagree": 0}, "on_each_pair's_order": {"agree": 1, "disagree": 0}}, "all methods": {"on_each_member's_sign": {"agree": 2, "disagree": 0}, "on_each_pair's_order": {"agree": 1, "disagree": 0}}, "r²SCAN+rVV10 against rev-vdW-DF2": {"on_each_member's_sign": {"agree": 2, "disagree": 0}, "on_each_pair's_order": {"agree": 1, "disagree": 0}, "mean_difference": 0.175, "mean_absolute_difference_as_percent_of_the_mean_size": 10.1, "mean_absolute_difference_in_changes_between_members_as_percent_of_their_mean_size": 30.7}, "optB88-vdW against rev-vdW-DF2": {"on_each_member's_sign": {"agree": 2, "disagree": 0}, "on_each_pair's_order": {"agree": 1, "disagree": 0}, "mean_difference": -0.05, "mean_absolute_difference_as_percent_of_the_mean_size": 7.5, "mean_absolute_difference_in_changes_between_members_as_percent_of_their_mean_size": 34.7}, "RPBE against rev-vdW-DF2": {"on_each_member's_sign": {"agree": 2, "disagree": 0}, "on_each_pair's_order": {"agree": 1, "disagree": 0}, "mean_difference": -0.135, "mean_absolute_difference_as_percent_of_the_mean_size": 14.7, "mean_absolute_difference_in_changes_between_members_as_percent_of_their_mean_size": 68.0}}}]}